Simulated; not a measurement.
{"series": "W(CH3C(CH2)(CH3)N)*, on the clean faces of conductors", "what_changes": "the face", "about": "These values are gathered from the members' own records, and the series may have further members that aren't given here. A pair of members is compared in the methods that have both. The methods disagree on it if two put it in opposite orders, each by more than any stated margin, and it's otherwise too close to tell if one is within that margin. Signs are counted likewise. A percentage is null where the mean size is within the margin. Agreement between methods doesn't show that they're right.", "quantities": [{"quantity": "the energy of W(solid) + 4 CH4(g) + NH3(g) → W(CH3C(CH2)(CH3)N)* + 5.5 H2(g), in eV", "methods_and_checks": ["Plane-wave PAW DFT. rev-vdW-DF2 made the structures and vibrations, from starts that learned potentials proposed, and r²SCAN+rVV10, optB88-vdW and RPBE are single points on those structures. optB88-vdW is close kin to rev-vdW-DF2, so their agreement shows little, and RPBE has no dispersion, so it binds large fragments too weakly. A star marks what is adsorbed. Each fragment is alone in its cell on a clean face, where a film that grows is crowded and rough. Energies are electronic, with no zero-point energy unless they say so. Against 9 binding energies of H, O and small molecules on Ru, Rh and Ir, derived from measurements, the mean absolute error was 0.33 eV (29% of the mean size) in rev-vdW-DF2, 0.49 (43%) in r²SCAN+rVV10, 0.33 (29%) in optB88-vdW and 0.29 (25%) in RPBE. In rev-vdW-DF2, all of them were too strong. RPBE's error is mostly that of NH₃ and two alkanes, which it binds too weakly or not at all. In rev-vdW-DF2, 7 differences between them of over 0.2 eV (0.61 on average) were 25% off, and 100% had the right sign. So rev-vdW-DF2 missed our pass mark (0.2 eV and 25%, with differences under 50% off and 85% right in sign). Trends between faces are barely tested. No measured case had a halogen, a precursor or a large ligand, or was on Mo or a compound. In all 26 whole reactions that were checked against tabulated enthalpies (of metal halides, carbonyls and RuO₄), all four methods put the way from the gaseous precursor to the film too far uphill, by a mean 1.6 to 1.9 eV a molecule (47% to 57% of the mean size). Their spread doesn't show this error, and how it's shared among the steps is unknown."], "members": [{"member": "W(110)", "rev-vdW-DF2": 2.54, "r²SCAN+rVV10": 2.83, "optB88-vdW": 2.43, "RPBE": 4.37}, {"member": "tetragonal WSi₂(112)", "rev-vdW-DF2": 2.73, "r²SCAN+rVV10": 3.15, "optB88-vdW": 2.63, "RPBE": 4.04}], "agreement": {"margin": 0.05, "all methods but RPBE": {"on_each_member's_sign": {"agree": 2, "disagree": 0}, "on_each_pair's_order": {"agree": 1, "disagree": 0}}, "all methods": {"on_each_member's_sign": {"agree": 2, "disagree": 0}, "on_each_pair's_order": {"agree": 0, "disagree": 1}}, "r²SCAN+rVV10 against rev-vdW-DF2": {"on_each_member's_sign": {"agree": 2, "disagree": 0}, "on_each_pair's_order": {"agree": 1, "disagree": 0}, "mean_difference": 0.355, "mean_absolute_difference_as_percent_of_the_mean_size": 13.5, "mean_absolute_difference_in_changes_between_members_as_percent_of_their_mean_size": 68.4}, "optB88-vdW against rev-vdW-DF2": {"on_each_member's_sign": {"agree": 2, "disagree": 0}, "on_each_pair's_order": {"agree": 1, "disagree": 0}, "mean_difference": -0.105, "mean_absolute_difference_as_percent_of_the_mean_size": 4.0, "mean_absolute_difference_in_changes_between_members_as_percent_of_their_mean_size": 5.3}, "RPBE against rev-vdW-DF2": {"on_each_member's_sign": {"agree": 2, "disagree": 0}, "on_each_pair's_order": {"agree": 0, "disagree": 1}, "mean_difference": 1.57, "mean_absolute_difference_as_percent_of_the_mean_size": 59.6, "mean_absolute_difference_in_changes_between_members_as_percent_of_their_mean_size": 273.7}}}]}